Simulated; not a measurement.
{"material": "amorphous SiO₂/largely crystalline HfO₂ with an oxide layer of 75% Ti and 25% Sn", "family": "dipole layers between amorphous silica and largely crystalline hafnia", "design": {"dopant": "Sn", "codopant": "Ti", "share": 75}, "added_cations_1e14_per_cm2": {"Sn": 1.81, "Ti": 5.44}, "method": "Learned potentials made this structure. NEP89 quenched the two films, and PET-MAD relaxed them, and then, with every mass set to 25 u, melted the middle of the stack at 5000 K, held it at 3200 K for 4.5 ps, cooled it to 1400 K in 9 ps and then to 100 K, and relaxed it. r²SCAN at 500 eV (PAW, Γ point, dipole correction) then relaxed it for up to 12 steps, towards 0.12 eV/Å. Atoms tagged 0 stayed where the potentials put them, and those tagged 2 moved as one body. The undoped stacks' and crystalline oxides' values were calculated beforehand in the DFT code, with the same PAW files. A threshold shift is the vacuum step of a blank, which is the same stack with a layer of HfO₂, less this stack's.", "check_against_measurements": "This method missed its check: for six elements, differences between mean shifts were 0.32 V off, where 0.25 was allowed and predicting no change gives 0.44. That supports a large change's direction, and not its size. The other quantities are unchecked. No measured shift was compared for Sn. Measured with Ti alone, in other stacks: about +0.25 V for 1 nm of its oxide (Maeng et al., Applied Physics Letters 96, 082905, 2010).", "limits": "There is no silicon channel, gate metal or fixed charge, and the layer was put at the interface by hand. The potentials have no explicit long-range electrostatics. PET-MAD's energies favour large dipoles more than r²SCAN's do, so it probably exaggerates differences between layers. The slab's free faces can set its gap. The melt's height is fixed by an assumed volume for each oxide, which the added thickness mostly repeats.", "note": "This is one small glass. Its step scatters from glass to glass by 0.6 to 1.2 V, depending on the layer, so only the mean of many is a prediction. A state's shares are as the DFT code divides it among the atoms, and another division would give other shares.", "zero_of_the_shifts": "The blank only adds HfO₂ to HfO₂, which should shift nothing, yet its vacuum step lies 0.26 ± 0.05 V from that of the stack with no layer, for an unknown cause. So the zero of these shifts is unsure by about that much, and those from the blank were mostly more negative than the measured ones. This layer's mean shift is negative from the blank and positive from the stack with no layer, so the calculation doesn't show which way it moves a threshold.", "threshold_shift_of_all_cells_V": {"mean": -0.15, "standard_error": 0.065, "cells": 123, "mean_from_the_stack_with_no_layer": 0.126}, "r2SCAN": {"vacuum_step_hafnia_less_silica_eV": -1.657, "slab_gap_eV": 3.0, "highest_filled_state_shares": {"Si": 0.0, "O": 0.95, "Hf": 0.05, "Ti": 0.0, "Sn": 0.0}, "lowest_empty_state_shares": {"Si": 0.0, "O": 0.2, "Hf": 0.02, "Ti": 0.75, "Sn": 0.02}, "threshold_shift_V": 0.391, "largest_force_left_eV_per_angstrom": 0.439, "dopants": {"Sn": {"effective_coordination_number": 4.43, "oxygen_bond_angstrom": 1.99, "share_of_its_oxygens_on_Si": 0.44, "share_of_its_oxygens_on_Hf": 0.67}, "Ti": {"effective_coordination_number": 4.32, "oxygen_bond_angstrom": 1.874, "share_of_its_oxygens_on_Si": 0.48, "share_of_its_oxygens_on_Hf": 0.43}}, "Si_O_Si_bridges": 38, "oxygens_on_one_Si": 21, "O_O_bonds": 0}, "structure_from_the_learned_potentials": {"cell_angstrom": [10.5, 10.5, 29.0], "elements": "Si O Si O O O O O O Si O O Si O O O Si O O O Si O O O Si O O O O O Si O Si Si Si Si Si Si O O O O O Si Si O O O Si O O Si O Si Si O O Si O Si O O O O Si O O O O O Si O O O O Hf O O O O Hf O O Hf O Hf Hf O O O O O Hf O Hf O Hf O Hf Hf Hf O Hf O Hf O Hf O Hf O O Hf O O Hf O Hf O O O O O O Hf Hf Hf Hf O O O O Hf O O O O O O O O O Hf O O O O O O Ti O O O O O O O O Sn Ti Ti Sn O O Ti Ti Ti O O", "tags": "110101100111101110000000111110101111000111001001001010011001101110010001122221121222121211112112111212122211222112112211121112211222222211112212111111111111111111111111", "positions_angstrom": [[8.071, 0.352, 14.172], [4.824, 1.316, 17.61], [9.562, 9.841, 6.534], [6.492, 5.303, 12.337], [8.583, 8.67, 5.926], [2.125, 4.963, 15.121], [0.168, 1.969, 12.132], [3.155, 3.699, 8.089], [9.185, 4.072, 5.829], [1.848, 7.768, 17.053], [2.59, 9.073, 10.547], [1.29, 10.109, 12.836], [6.549, 8.243, 9.577], [2.905, 9.26, 7.822], [4.941, 8.434, 9.334], [6.455, 3.42, 10.419], [3.592, 9.346, 9.273], [1.441, 1.63, 7.525], [7.373, 2.01, 6.009], [2.531, 6.176, 7.539], [7.741, 3.559, 6.46], [5.068, 5.57, 7.819], [2.299, 7.861, 5.599], [6.284, 1.317, 8.28], [2.604, 9.489, 12.138], [1.117, 2.814, 9.752], [5.122, 3.138, 12.767], [1.689, 4.141, 11.942], [7.186, 9.553, 10.274], [8.574, 0.166, 7.551], [4.278, 1.202, 10.845], [7.752, 3.458, 8.116], [0.598, 10.469, 16.982], [7.117, 2.474, 9.247], [6.468, 3.719, 12.065], [7.361, 0.379, 11.126], [7.122, 0.737, 7.024], [2.515, 6.272, 5.922], [0.587, 4.054, 7.545], [1.117, 6.703, 13.317], [3.732, 2.67, 10.714], [3.531, 5.407, 9.995], [2.121, 0.061, 5.621], [1.067, 1.28, 5.956], [8.5, 3.235, 14.308], [4.037, 5.784, 5.445], [10.129, 0.573, 5.622], [6.888, 7.008, 10.524], [3.575, 5.255, 8.373], [0.416, 9.106, 7.046], [7.789, 3.145, 12.84], [7.108, 8.424, 6.625], [8.758, 6.712, 12.467], [5.492, 5.781, 6.258], [1.964, 9.177, 6.496], [4.047, 0.39, 9.496], [0.705, 0.426, 15.46], [1.657, 3.068, 8.261], [7.347, 8.009, 8.185], [0.536, 3.213, 11.191], [5.822, 0.932, 11.49], [6.373, 9.893, 6.466], [0.508, 8.764, 16.897], [9.85, 4.333, 11.161], [7.184, 6.757, 12.104], [0.985, 2.749, 5.247], [1.237, 5.369, 5.373], [8.062, 1.507, 10.191], [6.233, 7.219, 5.992], [6.572, 4.59, 5.932], [0.334, 4.105, 5.944], [10.094, 6.366, 15.904], [7.866, 4.473, 19.432], [2.278, 8.237, 21.933], [0.515, 3.304, 23.748], [4.027, 7.123, 22.219], [5.773, 5.717, 21.734], [10.304, 1.884, 19.772], [0.603, 9.671, 19.973], [7.532, 0.497, 23.685], [5.956, 0.911, 19.342], [4.023, 3.308, 23.746], [0.522, 0.495, 23.69], [4.021, 1.872, 22.221], [1.622, 6.214, 17.568], [0.527, 7.12, 22.226], [8.998, 2.903, 18.582], [7.519, 3.306, 23.744], [2.79, 4.377, 19.292], [7.314, 6.954, 20.102], [1.916, 0.413, 17.894], [0.509, 6.849, 20.146], [9.27, 4.456, 23.321], [9.785, 4.238, 14.28], [5.966, 5.149, 19.715], [2.266, 0.46, 21.736], [9.371, 0.04, 19.679], [9.714, 3.136, 16.724], [6.07, 8.357, 14.909], [2.269, 4.455, 23.321], [2.364, 6.246, 19.528], [5.771, 2.988, 21.926], [9.207, 6.122, 19.53], [4.02, 5.747, 23.687], [0.517, 1.87, 22.219], [4.034, 8.556, 23.748], [6.02, 8.268, 18.802], [6.524, 7.891, 13.013], [5.772, 4.457, 23.315], [7.527, 8.556, 23.746], [5.778, 8.24, 21.924], [3.516, 2.772, 18.467], [7.311, 1.934, 17.705], [9.27, 5.716, 21.74], [2.534, 10.081, 19.587], [9.699, 0.33, 17.706], [9.28, 9.708, 23.317], [9.281, 8.238, 21.932], [2.145, 3.119, 16.875], [4.791, 3.911, 16.372], [7.316, 9.791, 19.286], [0.532, 8.553, 23.753], [10.219, 4.71, 18.535], [6.005, 2.2, 16.26], [0.48, 4.642, 16.544], [7.523, 1.872, 22.215], [5.78, 9.705, 23.316], [5.908, 6.121, 17.961], [2.575, 7.759, 15.647], [5.775, 0.463, 21.734], [7.518, 5.749, 23.693], [7.527, 7.123, 22.22], [4.024, 0.497, 23.689], [2.268, 2.984, 21.936], [9.276, 0.463, 21.729], [2.264, 5.712, 21.738], [4.905, 6.694, 15.043], [8.807, 7.435, 18.016], [4.279, 6.775, 20.042], [7.509, 6.851, 15.593], [0.521, 5.745, 23.698], [2.279, 9.706, 23.321], [7.666, 1.714, 20.14], [9.269, 2.99, 21.927], [3.73, 1.461, 19.995], [8.054, 0.112, 12.562], [3.663, 5.5, 12.93], [1.961, 2.374, 14.11], [9.05, 7.7, 16.28], [6.695, 1.189, 14.57], [2.566, 8.249, 18.472], [5.317, 3.375, 19.17], [4.969, 9.896, 14.228], [7.295, 3.768, 15.376], [8.148, 9.471, 15.013], [3.232, 8.282, 12.975], [9.118, 1.635, 14.434], [6.071, 5.48, 16.051], [2.797, 6.795, 13.996], [2.967, 3.386, 15.283], [10.244, 5.487, 12.723], [5.998, 8.728, 16.936], [4.674, 9.631, 19.434], [4.944, 1.014, 13.602], [3.475, 4.386, 11.556], [0.743, 1.14, 13.723], [3.577, 0.411, 12.152], [4.265, 1.859, 15.0]]}, "structure_after_r2SCAN": {"cell_angstrom": [10.5, 10.5, 29.0], "elements": "Si O Si O O O O O O Si O O Si O O O Si O O O Si O O O Si O O O O O Si O Si Si Si Si Si Si O O O O O Si Si O O O Si O O Si O Si Si O O Si O Si O O O O Si O O O O O Si O O O O Hf O O O O Hf O O Hf O Hf Hf O O O O O Hf O Hf O Hf O Hf Hf Hf O Hf O Hf O Hf O Hf O O Hf O O Hf O Hf O O O O O O Hf Hf Hf Hf O O O O Hf O O O O O O O O O Hf O O O O O O Ti O O O O O O O O Sn Ti Ti Sn O O Ti Ti Ti O O", "tags": "110101100111101110000000111110101111000111001001001010011001101110010001122221121222121211112112111212122211222112112211121112211222222211112212111111111111111111111111", "positions_angstrom": [[7.928, 0.447, 14.081], [4.476, 1.42, 17.238], [9.562, 9.841, 6.534], [6.3, 5.357, 12.328], [8.583, 8.67, 5.926], [1.736, 5.297, 14.89], [-0.019, 2.063, 11.978], [3.155, 3.699, 8.089], [9.185, 4.072, 5.829], [1.503, 7.978, 16.736], [2.534, 9.08, 10.453], [1.229, 10.156, 12.686], [6.522, 8.212, 9.55], [2.905, 9.26, 7.822], [4.918, 8.397, 9.319], [6.537, 3.447, 10.421], [3.593, 9.328, 9.24], [1.441, 1.63, 7.525], [7.373, 2.01, 6.009], [2.531, 6.176, 7.539], [7.741, 3.559, 6.46], [5.068, 5.57, 7.819], [2.299, 7.861, 5.599], [6.284, 1.317, 8.28], [2.547, 9.499, 12.032], [1.034, 2.758, 9.693], [5.1, 3.12, 12.587], [1.709, 4.146, 11.713], [7.155, 9.517, 10.25], [8.574, 0.166, 7.551], [4.262, 1.203, 10.703], [7.752, 3.458, 8.116], [0.375, 10.726, 16.731], [7.134, 2.477, 9.24], [6.496, 3.763, 12.065], [7.321, 0.369, 11.05], [7.122, 0.737, 7.024], [2.515, 6.272, 5.922], [0.587, 4.054, 7.545], [1.129, 6.768, 12.792], [3.698, 2.672, 10.565], [3.586, 5.39, 10.012], [2.121, 0.061, 5.621], [1.067, 1.28, 5.956], [8.494, 3.349, 14.51], [4.037, 5.784, 5.445], [10.129, 0.573, 5.622], [6.851, 6.948, 10.457], [3.575, 5.255, 8.373], [0.416, 9.106, 7.046], [7.782, 3.311, 12.937], [7.108, 8.424, 6.625], [8.559, 6.802, 12.531], [5.492, 5.781, 6.258], [1.964, 9.177, 6.496], [4.056, 0.375, 9.377], [0.635, 0.646, 15.227], [1.657, 3.068, 8.261], [7.347, 8.009, 8.185], [0.449, 3.305, 11.072], [5.777, 0.932, 11.363], [6.373, 9.893, 6.466], [0.236, 9.046, 16.651], [9.814, 4.468, 11.015], [7.012, 6.802, 12.064], [0.985, 2.749, 5.247], [1.237, 5.369, 5.373], [8.073, 1.48, 10.144], [6.233, 7.219, 5.992], [6.572, 4.59, 5.932], [0.334, 4.105, 5.944], [9.868, 6.642, 15.441], [7.535, 4.573, 19.039], [1.964, 8.412, 21.514], [0.201, 3.478, 23.329], [3.713, 7.298, 21.801], [5.458, 5.892, 21.315], [10.017, 2.04, 19.463], [0.31, 9.806, 19.566], [7.217, 0.672, 23.266], [5.634, 1.078, 18.956], [3.709, 3.482, 23.328], [0.207, 0.67, 23.272], [3.706, 2.047, 21.803], [1.206, 6.433, 17.247], [0.213, 7.295, 21.808], [8.655, 2.964, 18.246], [7.205, 3.481, 23.325], [2.758, 4.628, 18.852], [7.03, 7.066, 19.708], [1.673, 0.73, 17.646], [0.197, 6.946, 19.744], [8.955, 4.631, 22.902], [9.776, 4.368, 14.151], [5.609, 5.186, 19.323], [1.951, 0.635, 21.318], [9.074, 0.137, 19.317], [9.104, 3.415, 16.175], [5.708, 8.472, 14.694], [1.955, 4.63, 22.903], [2.097, 6.429, 19.14], [5.457, 3.163, 21.508], [8.907, 6.197, 19.118], [3.705, 5.922, 23.269], [0.203, 2.045, 21.8], [3.719, 8.73, 23.329], [5.686, 8.38, 18.568], [6.284, 8.007, 12.834], [5.458, 4.632, 22.897], [7.212, 8.731, 23.327], [5.463, 8.415, 21.506], [3.169, 2.911, 17.96], [7.033, 1.928, 17.341], [8.956, 5.891, 21.322], [2.284, 10.274, 19.276], [9.462, 0.695, 17.379], [8.966, 9.883, 22.898], [8.966, 8.413, 21.514], [1.795, 3.413, 16.447], [4.402, 4.052, 16.099], [7.024, 9.91, 18.988], [0.218, 8.728, 23.335], [9.908, 4.712, 18.143], [5.701, 2.358, 15.978], [0.19, 4.835, 16.159], [7.208, 2.047, 21.796], [5.466, 9.88, 22.898], [5.561, 6.215, 17.644], [2.222, 7.93, 15.321], [5.46, 0.638, 21.315], [7.204, 5.924, 23.275], [7.213, 7.298, 21.802], [3.709, 0.672, 23.271], [1.954, 3.159, 21.517], [8.961, 0.638, 21.311], [1.949, 5.887, 21.319], [4.567, 6.822, 14.829], [8.59, 7.55, 17.661], [3.993, 7.035, 19.661], [7.188, 6.929, 15.325], [0.207, 5.92, 23.28], [1.964, 9.881, 22.903], [7.39, 1.887, 19.732], [8.955, 3.165, 21.509], [3.43, 1.667, 19.614], [7.985, 0.131, 12.493], [3.51, 5.052, 13.255], [1.815, 2.557, 13.787], [8.703, 7.847, 15.901], [6.512, 1.244, 14.406], [2.295, 8.425, 18.118], [5.098, 3.393, 18.694], [4.654, 10.044, 14.164], [6.935, 3.943, 15.213], [7.945, 9.54, 14.895], [3.216, 8.28, 12.829], [8.98, 1.674, 14.354], [5.756, 5.567, 15.765], [2.627, 6.799, 13.856], [2.781, 3.753, 14.77], [10.091, 5.633, 12.581], [5.716, 8.818, 16.701], [4.364, 9.818, 19.116], [4.784, 1.11, 13.432], [3.496, 4.283, 11.517], [0.643, 1.233, 13.486], [3.499, 0.444, 11.984], [4.021, 2.051, 14.691]]}, "run_times": ["melt and quench of 2 cells with the learned potential PET-MAD, 64 runs (168 atoms): 2,200 to 5,316 s each on 4 vCPUs (AMD EPYC, Intel Xeon).", "r²SCAN relaxation, 128 runs (168 atoms): 105 to 1,274 s each on 16 vCPUs (AMD EPYC, Intel Xeon).", "HSE06 single point, 4 runs (168 atoms): 670 to 1,073 s each on 16 vCPUs (AMD EPYC, Intel Xeon)."]}